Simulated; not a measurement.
{"formula": "Ba7SrTi8O24", "space_group": "I4mm", "property": "spin–orbit splittings at the band edges", "method": {"name": "r²SCAN with spin–orbit coupling", "program": "dft", "known_error": "In our tests on 11 semiconductors with no atom heavier than tellurium, r²SCAN's split-off energies were typically 5% under the measured ones (in Carrier and Wei, arXiv:cond-mat/0403409), while its gaps are usually too narrow, and its spin splittings have had only one test against measurement (Sakano et al., arXiv:1205.3005)."}, "notes": ["The bands, and so the gap, were made self-consistent with spin–orbit coupling, with no atom moved.", "But for a few atoms, the crystal's cell is nearly 8 copies of a smaller one. The smaller cell's bands and phonon branches are folded into this one's zone, so a gap may be direct, or a state or mode lie at Γ, only by that folding.", "The remaining notes are on the crystal's structure and ground state.", "The gap in r²SCAN is typically 20 to 30% too narrow, by our tests."], "values": {"r²SCAN_gap_without_the_coupling_eV": 2.24, "r²SCAN_gap_with_the_coupling_eV": 2.24, "valence_top_at": "Γ", "conduction_bottom_at": "Γ", "valence_spin_splitting_meV": 0, "valence_spin_splitting_coefficient_α_eV_Å": "under 0.05", "conduction_spin_splitting_meV": 0, "conduction_spin_splitting_coefficient_α_eV_Å": "under 0.05"}, "structure": {"cell": {"a": 7.928, "c": 16.353}, "sites": [["Ba", "2a", 0, 0, 0], ["Ba", "2a", 0, 0, 0.2486], ["Ba", "2a", 0, 0, 0.4981], ["Ba", "4b", 0, 0.5, 0.2488], ["Ba", "4b", 0, 0.5, 0.499], ["Sr", "2a", 0, 0, 0.7528], ["Ti", "8c", 0.2482, 0.2482, 0.6292], ["Ti", "8c", 0.2489, 0.2489, 0.8774], ["O", "8c", 0.2455, 0.2455, 0.7406], ["O", "8c", 0.2494, 0.2494, 0.9894], ["O", "8d", 0.2466, 0, 0.8671], ["O", "8d", 0.2481, 0, 0.6189], ["O", "8d", 0.251, 0, 0.1201], ["O", "8d", 0.2511, 0, 0.3679]], "relaxed_in": "r²SCAN", "starting_structure": "an ordered model of a disordered alloy, made by putting other elements into a structure from the Materials Project or the Crystallography Open Database and relaxing it with the learned potential PET-OMat"}, "ground_state": {"method": "r²SCAN", "program": "dft", "energy_above_hull_meV_per_atom": 4, "magnetic_order": "none"}, "notes_on_the_results": {"notes": ["Without the coupling, neither edge is a threefold level that lies clear of the other bands, so no split-off energy is given.", "Spins at the valence edge: the band's two branches lie within 1 meV of each other. Near Γ they have no splitting that is linear in k, or one with a coefficient under 0.05 eV Å.", "Spins at the conduction edge: the band's two branches lie within 1 meV of each other. Near Γ they have no splitting that is linear in k, or one with a coefficient under 0.05 eV Å."]}, "run_times": {"this_property": ["r²SCAN+SOC single point with band energies (40 atoms, 16 k-points, with a search for the band edges over many further k-points): 2.4 min on 16 vCPUs (AMD EPYC)."]}}